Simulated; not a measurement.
{"formula": "BaCu5Ga7", "space_group": "Imm2", "property": "orbital make-up of the electronic states", "method": {"name": "r²SCAN, with Löwdin's projections of the states", "program": "our DFT code", "known_error": "In our tests on 61 crystals, our DFT code and VASP agreed within 0.05 eV on a centre and 1 point on a share nine times in ten, but another choice of orbitals often changes a share by 10 to 60% of itself, and typically moves a centre by 0.1 eV, or by 0.3 for an early metal's d and 0.7 for a metal's p."}, "notes": ["Our DFT code projects the states on free atoms' orbitals, made orthogonal by Löwdin's method, and our own script averages over energy, so counts and shares are approximate.", "A shell's centre is the mean energy of the middle 80% of its filled states, over all its element's atoms, and its marks are the means around their 10% and 90% points. Its count includes its share of the bonds, so a formally empty shell has one too.", "Energies are from the Fermi level, and states are counted down to −12 eV, or −17 for Ba 5p, Ga 4s and Ga 4p. A shell may have gaps between its marks, so its centre is a mean and needn't be a level. Weight in a distant band can pull a mark far out, and the centre too.", "Densities of states are of both spins, and are converged to about 5%, except beside narrow peaks and in dips. Those at the Fermi level are averaged over about 0.1 eV, so beside a steep edge they take in its tail.", "The rest of the states lies in shells that aren't named, such as most elements' outer s, or in no orbital, as between the atoms. Most metals' empty p shells aren't projected on, so their neighbours' counts and shares take in part of that weight.", "The empty d shell of Ba is projected on for the shares, and not for the counts.", "The d shell of Ba is wide enough to take in part of the neighbours' states, so its weight at the Fermi level can be too high.", "These states are calculated without spin–orbit coupling, which would split Ba 5p."], "values": {"filled_shells": {"Ba 5p": {"electrons_per_atom": 5.9, "centre_eV": -13.2, "lower_mark_eV": -13.4, "upper_mark_eV": -10.0}, "Cu 3d": {"electrons_per_atom": 9.7, "centre_eV": -3.43, "lower_mark_eV": -4.5, "upper_mark_eV": -2.4}, "Ga 4s": {"electrons_per_atom": 1.2, "centre_eV": -6.31, "lower_mark_eV": -10.4, "upper_mark_eV": -1.6}, "Ga 4p": {"electrons_per_atom": 2.3, "centre_eV": -3.92, "lower_mark_eV": -9.2, "upper_mark_eV": -0.8}}, "states_at_the_fermi_level_per_eV_per_atom": 0.27, "mean_states_per_eV_per_atom_in_ranges_from_the_fermi_level": {"−1.5 to 0 eV": 0.35, "−0.3 to 0 eV": 0.27, "0 to 0.3 eV": 0.26, "0 to 1.5 eV": 0.28}, "shares_at_the_fermi_level_percent": {"Ga 4p": 50, "Ga 4s": 15, "Cu 3d": 13, "Ba 5d": 11, "the rest": 10}, "states_at_the_fermi_level_per_eV_per_atom_of_its_element": {"Ba 5d": 0.39, "Cu 3d": 0.091, "Ga 4s": 0.075, "Ga 4p": 0.25}}, "structure": {"cell": {"a": 5.172, "b": 8.993, "c": 8.902}, "sites": [["Ba", "2a", 0, 0, 0], ["Cu", "2b", 0, 0.5, 0.2615], ["Cu", "8e", 0.2482, 0.2495, 0.7486], ["Ga", "2a", 0, 0, 0.3537], ["Ga", "2a", 0, 0, 0.6489], ["Ga", "2b", 0, 0.5, 0.7426], ["Ga", "4d", 0, 0.274, 0.4925], ["Ga", "4d", 0, 0.3523, 0.012]], "relaxed_in": "r²SCAN", "starting_structure": "a calculated one from the Alexandria database"}, "ground_state": {"method": "r²SCAN", "program": "our DFT code", "energy_above_hull_meV_per_atom": 116, "magnetic_order": "none"}, "notes_on_the_results": {"notes": ["Within 1.5 eV of the Fermi level the density of states, per eV and atom and averaged over about 0.1 eV, is highest (0.53) at the lower end of that range. Within 1.5 eV of the Fermi level it is lowest (0.23) at −0.35 eV."]}, "run_times": {"this_property": ["Our DFT code, r²SCAN single point with density of states, 2 runs (13 atoms, 8×8×8 k-mesh, 15×15×15 k-mesh for the density of states): 3.3 to 3.5 min each on 16 vCPUs (Intel Xeon).", "Of these, the runs added for the analysis of the shells (methods run: r²SCAN) used 56 vCPU-minutes.", "Of these, the runs added for the analysis of the Fermi level (methods run: r²SCAN) used 52 vCPU-minutes.", "A calculation may also rest on runs that weren't added for it."]}}